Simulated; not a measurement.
{"case": "Y in place of Ti at the interface of C49-TiSi₂(010) on Si₀.₅Ge₀.₅(001)", "method": "The results below are calculated by density functional theory, and not measured. Each follows the name of its functional. The learned potential PET-MAD relaxed 243 starting structures. From its lowest and undistorted sites, r²SCAN in our DFT code (PAW, 500 eV, Gaussian smearing of 0.1 eV) relaxed 17 to 0.02 eV/Å on a shifted 3×3 k-mesh, and gave the listed sites' values on 5×5. The slab has a dipole correction. Its two ends are held, at the distance that PET-MAD's relaxation or else the clean cell gave, unless r²SCAN's stress across it was over 0.3 GPa and so reset that. HSE06, also in our DFT code, ran on the whole cell at r²SCAN's structures. Its value is its difference from r²SCAN on 3×3, added to r²SCAN's. Taking that on 2×2 instead moves the energies and shifts that are given by up to 0.05 eV. For 3 of HSE06's sites our DFT code warned that a state with a gap or unpaired electrons might lie lower, which wasn't pursued. Band edges are the bulk crystal's in the same functional, placed in the cell by the potential at its atoms. For the lower density, only each region's lowest site, and any undistorted rival of a distorted one, were relaxed again by r²SCAN in a wider cell, with spin where they had it and values on 3×3. The meshes leave a change of under about 0.03 eV between the densities unresolved. A site has spin only where a moment is given. Nothing has spin–orbit coupling.", "check_against_measurements": "This method failed its check against measurements: r²SCAN missed 14 segregation and partition energies at silicides and germanides by 0.46 eV (root mean square), against 0.28 eV for guessing zero, though nearly all of those rest on one study each and about half weren't at equilibrium. Its shifts at the lowest site missed 22 measured changes in the effective barrier, mostly at unknown densities of dopant, by 0.26 eV, against 0.29 eV for guessing no change, and had the right sign for only 11 of the 15 that were 0.1 eV or more. No measurement tested the segregation energy from the semiconductor's interior, which site is lowest, the barriers themselves, or any value in HSE06 or at the lower density.", "numerical_checks": "In 24 cases at contacts, r²SCAN single points in VASP came within 0.08 eV of our DFT code's for one segregation energy each and any shift, and a finer k-mesh moved those by up to 0.04 eV. A longer search found no lower site for that energy but for a form of Se in Si that only a dense sheet can take. A slab thinner by a fifth moved four dopants' energies at one contact by up to 0.07 eV from the semiconductor's interior and 0.13 eV from the metal's.", "limits": "This is one ordered interface at 0 K, with one dopant atom in each cell. It has no steps, dislocations, vacancies, clusters or second phases, which can dominate a real sample, and nothing tests whether so much of the dopant would dissolve.", "interface": "Calculated figures here are r²SCAN's, unless another method is named. C49-TiSi₂ (space group Cmcm, with a = 3.53, b = 13.52 and c = 3.57 Å before straining) is laid with its (010) face on Si₀.₅Ge₀.₅(001), and its [1 0 1] direction along the semiconductor's [2 1 0]. The semiconductor has r²SCAN's own lattice, and the contact is strained to fit it, by −1.0% both along that direction and across it, with a shear strain of 0.5%. That leaves it under a mean compression of 2.8 GPa, which a relaxed film lacks. That stress raises a dopant's energy inside the contact by about 0.09 eV for each 5 Å³ that it adds, and does the opposite for one that shrinks the crystal. This orientation was picked because it fits a small cell, and needn't be the one in which a real film grows. The SiGe is an ordered stand-in for the random alloy, in which every atom has two Si and two Ge neighbours. The Si₀.₅Ge₀.₅ ends in a plane of 2 Si and 2 Ge, with 1 bond between those atoms. The next plane has 5 Si, and the one over it 5 Ti. The bonds from the semiconductor to the contact, up to 1.2 times the sum of the covalent radii, are 3 Ge–Si of 2.45 to 2.68 Å, 2 Si–Si of 2.37 to 2.39 Å, 2 Si–Ti of 2.64 to 2.83 Å and 2 Ge–Ti of 2.68 to 2.81 Å. The slab has 29 Å of the semiconductor under 17 Å of the contact. The contact's far face is held on the strained crystal's sites, and is bare. Hydrogen closes every bond of the semiconductor's far face. The learned potential PET-MAD searched over where each crystal ends and how the two lie, with single atoms of Ti and Si added or removed, and r²SCAN relaxed 10 of its lowest structures. The lowest of those was taken. Short anneals with that potential then found no lower arrangement of the same atoms, and in r²SCAN another is only 0.16 eV higher. The search may have missed a lower structure, and kept only abrupt ones, so any mixing or further reaction of the two crystals is left out. The structure wasn't compared with a measured one.", "definitions": "The segregation energy is that of the cell with Y on the lowest site found at the interface, less that with it on the lowest found in one side's interior, both in place of Ti. It is negative where the dopant prefers the interface, which reaches from about 3.0 Å under the boundary to 4.6 Å over it. The boundary is the height at which Si₀.₅Ge₀.₅, below, meets C49-TiSi₂. The energies in sites count from that lowest site at the interface. Every cell is neutral and has one dopant, so in an interior too the dopants form a sheet. Its carriers can pass to the other side, 1 to 2 nm away, so that reference isn't a bulk crystal's at a set Fermi level. The shift is the doped cell's barrier for electrons less the clean cell's, from the electrostatic potential at the deep atoms of each side, so that it includes any band bending in the first 1 to 2 nm. The barrier for holes changes by as much the other way. A barrier lies between the Fermi level and a band edge of bulk Si₀.₅Ge₀.₅, and is negative where the Fermi level is in that band. Y was also tried in place of Ge or Si or as an interstitial, with DFT only where the potential put that near the lowest. Sites that replace different atoms are compared at the chemical potentials that the crystals Si, Ge and TiSi₂ set.", "dopant_density_in_1e14_per_cm2": 1.62, "segregation_energy_eV": {"from the interior of C49-TiSi₂": {"r2SCAN": -1.57, "HSE06": -1.44}}, "electron_barrier_shift_eV": {"r2SCAN": -0.07, "HSE06": -0.06}, "lowest_site_at_the_interface": {"relaxed_in": "r2SCAN", "place": "the second atomic layer of C49-TiSi₂", "sort": "in place of Ti", "height_over_the_boundary_A": 1.2, "neighbours": "9 Si at 2.74 to 3.61 Å, 1 Ge at 3.37 Å and 4 Ti at 3.42 to 3.63 Å", "replaces_atom": 103, "largest_move_of_another_atom_A": 1.4}, "barriers_eV": {"r2SCAN": {"clean": {"for electrons": 0.39, "for holes": 0.2}, "doped": {"for electrons": 0.32, "for holes": 0.27}}, "HSE06": {"clean": {"for electrons": 0.53, "for holes": 0.4}, "doped": {"for electrons": 0.47, "for holes": 0.46}}}, "at_a_lower_density_in_r2SCAN": {"dopant_density_in_1e14_per_cm2": 0.81, "segregation_energy_eV": {"from the interior of C49-TiSi₂": -1.68}, "electron_barrier_shift_eV": 0.01, "neighbours_at_the_interface": "9 Si at 2.76 to 3.57 Å, 2 Ge at 3.29 to 3.66 Å and 4 Ti at 3.49 to 3.69 Å"}, "over_all_sorts_of_site_in_r2SCAN": {"lowest_sort": {"at the interface": "in place of Ti", "inside Si₀.₅Ge₀.₅": "as an interstitial", "inside C49-TiSi₂": "in place of Ti"}, "segregation_energy_eV": {"from the interior of Si₀.₅Ge₀.₅": -4.23, "from the interior of C49-TiSi₂": -1.57}, "electron_barrier_shift_eV": -0.07}, "sites": [{"relaxed_in": "r2SCAN", "place": "the interior of Si₀.₅Ge₀.₅", "sort": "as an interstitial", "height_over_the_boundary_A": -13.4, "neighbours": "6 Ge at 2.63 to 2.95 Å and 4 Si at 2.68 to 2.92 Å", "counts_as_the_interface": false, "energy_eV": {"r2SCAN": 4.23}, "raises_the_upper_ends_levels_against_the_lowers_by_eV": {"r2SCAN": 0.4}}, {"relaxed_in": "r2SCAN", "place": "the second atomic layer of C49-TiSi₂", "sort": "in place of Ti", "height_over_the_boundary_A": 1.2, "neighbours": "9 Si at 2.77 to 3.27 Å, 2 Ge at 3.23 to 3.62 Å and 4 Ti at 3.42 to 3.63 Å", "replaces_atom": 121, "moved_off_that_site_A": 0.5, "largest_move_of_another_atom_A": 0.9, "counts_as_the_interface": true, "energy_eV": {"r2SCAN": 0.08, "HSE06": -0.01}, "electron_barrier_shift_eV": {"r2SCAN": -0.06, "HSE06": -0.06}}, {"relaxed_in": "r2SCAN", "place": "the second atomic layer of C49-TiSi₂", "sort": "in place of Ti", "height_over_the_boundary_A": 1.2, "neighbours": "9 Si at 2.74 to 3.61 Å, 1 Ge at 3.37 Å and 4 Ti at 3.42 to 3.63 Å", "replaces_atom": 103, "largest_move_of_another_atom_A": 1.4, "counts_as_the_interface": true, "energy_eV": {"r2SCAN": 0.0, "HSE06": 0.0}, "electron_barrier_shift_eV": {"r2SCAN": -0.07, "HSE06": -0.06}}, {"relaxed_in": "r2SCAN", "place": "the second atomic layer of C49-TiSi₂", "sort": "in place of Ti", "height_over_the_boundary_A": 1.3, "neighbours": "9 Si at 2.83 to 3.32 Å, 1 Ge at 3.03 Å and 4 Ti at 3.44 to 3.69 Å", "replaces_atom": 97, "largest_move_of_another_atom_A": 1.2, "counts_as_the_interface": true, "energy_eV": {"r2SCAN": 0.16}, "electron_barrier_shift_eV": {"r2SCAN": -0.06}}, {"relaxed_in": "r2SCAN", "place": "the second atomic layer of C49-TiSi₂", "sort": "in place of Ti", "height_over_the_boundary_A": 1.3, "neighbours": "9 Si at 2.70 to 3.60 Å, 1 Ge at 2.90 Å and 4 Ti at 3.39 to 3.67 Å", "replaces_atom": 115, "largest_move_of_another_atom_A": 1.0, "counts_as_the_interface": true, "energy_eV": {"r2SCAN": 0.8}, "electron_barrier_shift_eV": {"r2SCAN": -0.05}}, {"relaxed_in": "r2SCAN", "place": "the interior of C49-TiSi₂", "sort": "in place of Ti", "height_over_the_boundary_A": 8.5, "neighbours": "10 Si at 2.67 to 2.89 Å and 6 Ti at 3.34 to 3.50 Å", "replaces_atom": 129, "counts_as_the_interface": false, "energy_eV": {"r2SCAN": 1.57, "HSE06": 1.44}}], "change_in_an_electrons_potential_energy": {"about": "In r²SCAN, with the dopant on that lowest site: the median over the other atoms in slices of 4 Å, against the deep atoms of Si₀.₅Ge₀.₅.", "height_over_the_boundary_A": [-29, -26, -22, -18, -13, -10, -6, -2, 2, 7, 10, 14, 17], "eV": [0.0, 0.0, 0.0, 0.0, 0.0, 0.0, -0.01, 0.0, 0.14, 0.07, 0.07, 0.07, 0.07]}, "structures": {"about": "Cartesian positions in Å, both relaxed in r²SCAN. The doped one has the lowest site at the interface, and began from PET-MAD's relaxed structure. Atoms count from 1.", "cell": [[5.5488, 5.5488, 0.0], [-5.5488, 5.5488, 0.0], [0.0, 0.0, 61.5649]], "boundary_z": 37.86, "held_atoms": [1, 2, 3, 5, 17, 18, 19, 21, 33, 34, 35, 36, 37, 38, 39, 40, 141, 143, 144, 149, 151, 152, 157, 159, 160, 165, 167, 168, 173, 175, 176], "clean": ["Si -1.582 3.877 7.877", "Ge 1.146 6.705 7.832", "Si -0.002 8.294 9.186", "Si -1.340 6.912 10.558", "Ge -2.709 5.556 9.133", "Ge -4.159 4.162 10.533", "Si -0.030 11.051 11.935", "Si -1.361 9.669 13.323", "Ge -2.748 8.291 11.929", "Ge 1.350 1.354 13.316", "Si -0.029 2.739 14.712", "Si 4.187 6.904 16.099", "Ge 2.804 5.519 14.704", "Ge 1.355 4.133 16.095", "Si -0.030 5.520 17.485", "Ge -2.745 2.747 17.486", "Si -1.583 9.426 7.876", "Ge 1.146 1.156 7.832", "Si -0.001 2.745 9.186", "Si -1.340 1.363 10.557", "Ge 2.839 5.557 9.132", "Ge 1.390 4.162 10.533", "Si -0.029 5.502 11.935", "Si -1.361 4.120 13.323", "Ge 2.800 8.291 11.928", "Ge 1.351 6.903 13.316", "Si -0.029 8.288 14.711", "Si -1.362 6.904 16.097", "Ge -2.745 5.518 14.704", "Ge 1.355 9.681 16.096", "Si -0.030 11.068 17.487", "Ge -2.745 8.295 17.484", "H -2.648 2.873 7.648", "H -1.130 4.266 6.517", "H 0.110 5.599 7.601", "H 1.552 7.171 6.435", "H -2.649 8.422 7.647", "H -1.129 9.815 6.517", "H -5.438 5.599 7.603", "H 1.552 1.621 6.434", "Si -1.361 4.136 18.875", "Ge 1.353 6.910 18.874", "Si -0.031 8.298 20.265", "Si -1.362 6.913 21.655", "Ge -2.745 5.525 20.263", "Ge 1.354 9.689 21.651", "Si 5.518 5.531 23.037", "Si -1.360 9.697 24.429", "Ge -2.746 8.302 23.046", "Ge 1.349 1.367 24.432", "Si -0.033 2.757 25.822", "Si -1.364 1.373 27.217", "Ge 2.805 5.535 25.821", "Ge 1.354 4.148 27.205", "Si -0.034 5.550 28.578", "Ge -2.742 2.758 28.618", "Si -1.362 9.683 18.875", "Ge 1.354 1.362 18.874", "Si -0.029 2.751 20.263", "Si -1.362 1.365 21.648", "Ge 2.802 5.523 20.263", "Ge 1.354 4.139 21.656", "Si -0.031 5.529 23.046", "Si -1.365 4.140 24.431", "Ge -2.745 2.753 23.038", "Ge 1.356 6.920 24.431", "Si -0.026 8.314 25.817", "Si -1.363 6.923 27.187", "Ge -2.753 5.525 25.819", "Ge 1.352 9.695 27.227", "Si 5.511 5.539 28.615", "Ge -2.743 8.301 28.581", "Si -1.349 4.174 29.978", "Ge 1.338 6.918 29.994", "Si -0.038 8.316 31.386", "Si -1.367 6.929 32.778", "Ge -2.742 5.541 31.379", "Ge 1.355 9.706 32.771", "Si -0.046 0.081 34.066", "Si 4.239 4.278 35.501", "Ge -2.695 8.297 34.242", "Ge 1.319 1.363 35.595", "Si 0.000 2.793 37.016", "Ge 2.780 5.544 36.977", "Si -1.378 9.682 29.986", "Ge 1.362 1.386 29.989", "Si -0.005 2.806 31.364", "Si -1.366 1.388 32.647", "Ge 2.767 5.500 31.374", "Ge 1.348 4.147 32.866", "Si -0.097 5.554 34.225", "Si -1.397 4.051 35.541", "Ge 2.817 8.243 34.088", "Ge 1.342 6.957 35.579", "Si 0.414 8.819 36.805", "Ge -3.251 5.007 36.818", "Ti 1.372 9.676 39.329", "Ti -0.823 8.578 43.480", "Si 1.387 9.680 44.101", "Si -0.865 8.562 38.808", "Si 0.834 8.005 41.447", "Si -0.272 10.240 41.442", "Ti -3.046 7.458 39.523", "Ti 0.282 0.792 43.486", "Si -3.049 7.454 44.080", "Si 0.173 0.846 38.847", "Si -3.610 5.803 41.442", "Si 0.833 2.465 41.477", "Ti -0.785 3.019 39.524", "Ti 2.491 7.469 43.488", "Si -0.835 3.016 44.086", "Si 2.590 7.430 38.870", "Si 4.160 6.902 41.475", "Si -2.504 3.566 41.447", "Ti 3.556 5.240 39.526", "Ti 1.388 4.129 43.513", "Si 3.609 5.245 44.085", "Si 1.386 4.123 38.400", "Si 3.037 3.569 41.476", "Si 1.943 5.793 41.482", "Ti 0.274 6.353 39.535", "Ti -1.952 5.231 43.478", "Si 0.273 6.354 44.080", "Si -1.919 5.229 38.910", "Si -0.261 4.691 41.480", "Si -1.388 6.906 41.473", "Ti -3.608 5.793 46.298", "Si -0.280 10.235 45.687", "Ti 3.052 3.575 46.294", "Si 0.834 2.462 45.677", "Ti -0.277 4.685 46.294", "Si -2.495 3.575 45.687", "Ti 4.161 6.905 46.295", "Si 1.940 5.799 45.677", "Ti 0.832 8.016 46.297", "Si -1.388 6.904 45.679", "Ti -0.278 10.235 50.282", "Si -3.607 5.796 50.946", "Si 1.387 9.679 48.298", "Si 0.278 0.801 48.299", "Ti -3.052 7.461 53.073", "Si 0.277 0.802 52.583", "Si -3.607 5.796 55.065", "Si 0.832 2.467 55.065", "Ti 0.832 2.466 50.280", "Si 3.051 3.576 50.946", "Si -3.052 7.460 48.296", "Si 1.387 4.131 48.296", "Ti 3.606 5.241 53.073", "Si 1.387 4.131 52.585", "Si 3.051 3.577 55.065", "Si 1.942 5.796 55.065", "Ti -2.498 3.576 50.282", "Si -0.278 4.686 50.946", "Si -0.832 3.021 48.296", "Si -1.941 5.240 48.298", "Ti 0.277 6.351 53.073", "Si -1.943 5.241 52.583", "Si -0.278 4.686 55.065", "Si -1.388 6.906 55.065", "Ti 1.942 5.795 50.280", "Si 4.161 6.905 50.946", "Si 3.606 5.241 48.296", "Si 2.496 7.460 48.298", "Ti -0.833 3.022 53.073", "Si 2.496 7.461 52.583", "Si 4.161 6.906 55.065", "Si -2.498 3.576 55.065", "Ti -1.388 6.905 50.281", "Si 0.832 8.015 50.946", "Si 0.277 6.350 48.295", "Si -0.834 8.570 48.298", "Ti 1.387 9.680 53.073", "Si -0.833 8.570 52.583", "Si 0.832 8.016 55.065", "Si -0.278 10.235 55.065"], "doped": ["Si -1.582 3.877 7.612", "Ge 1.146 6.705 7.566", "Si -0.002 8.294 8.921", "Si -1.335 6.912 10.292", "Ge -2.709 5.556 8.868", "Ge -4.154 4.162 10.266", "Si -0.011 11.063 11.667", "Si -1.338 9.683 13.055", "Ge -2.730 8.303 11.662", "Ge 1.374 1.367 13.048", "Si 0.004 2.761 14.443", "Si 4.225 6.928 15.829", "Ge 2.838 5.541 14.436", "Ge 1.394 4.156 15.825", "Si 0.019 5.551 17.215", "Ge -2.697 2.779 17.216", "Si -1.583 9.426 7.611", "Ge 1.146 1.156 7.567", "Si -0.001 2.745 8.921", "Si -1.335 1.363 10.291", "Ge 2.839 5.557 8.867", "Ge 1.395 4.163 10.266", "Si -0.011 5.514 11.668", "Si -1.338 4.134 13.055", "Ge 2.819 8.303 11.662", "Ge 1.374 6.916 13.048", "Si 0.004 8.310 14.442", "Si -1.324 6.928 15.828", "Ge -2.712 5.541 14.436", "Ge 1.393 9.704 15.826", "Si 0.019 11.100 17.216", "Ge -2.697 8.328 17.214", "H -2.648 2.873 7.382", "H -1.130 4.266 6.251", "H 0.110 5.599 7.336", "H 1.552 7.171 6.169", "H -2.649 8.422 7.381", "H -1.129 9.815 6.251", "H -5.438 5.599 7.337", "H 1.552 1.621 6.169", "Si -1.307 4.169 18.603", "Ge 1.407 6.943 18.603", "Si 0.033 8.340 19.993", "Si -1.293 6.957 21.382", "Ge -2.681 5.568 19.991", "Ge 1.423 9.732 21.378", "Si 5.597 5.583 22.764", "Si -1.276 9.749 24.153", "Ge -2.667 8.354 22.771", "Ge 1.435 1.421 24.159", "Si 0.061 2.820 25.547", "Si -1.263 1.433 26.935", "Ge 2.899 5.596 25.542", "Ge 1.452 4.216 26.930", "Si 0.078 5.626 28.307", "Ge -2.633 2.824 28.331", "Si -1.309 9.717 18.605", "Ge 1.408 1.395 18.602", "Si 0.034 2.793 19.991", "Si -1.293 1.410 21.377", "Ge 2.866 5.567 19.992", "Ge 1.422 4.182 21.383", "Si 0.047 5.581 22.772", "Si -1.282 4.195 24.159", "Ge -2.667 2.807 22.765", "Ge 1.439 6.974 24.156", "Si 0.067 8.377 25.541", "Si -1.264 6.991 26.916", "Ge -2.658 5.590 25.549", "Ge 1.449 9.758 26.951", "Si 5.619 5.612 28.340", "Ge -2.636 8.380 28.307", "Si -1.238 4.238 29.687", "Ge 1.459 6.996 29.724", "Si 0.085 8.407 31.108", "Si -1.228 6.983 32.468", "Ge -2.619 5.609 31.081", "Ge 1.473 9.814 32.494", "Si 0.093 0.196 33.818", "Si 4.407 4.266 35.136", "Ge -2.563 8.338 33.905", "Ge 1.470 1.494 35.358", "Si 0.035 2.965 36.702", "Ge 2.891 5.455 36.547", "Si -1.268 9.763 29.714", "Ge 1.475 1.463 29.712", "Si 0.112 2.891 31.085", "Si -1.237 1.489 32.393", "Ge 2.895 5.589 31.117", "Ge 1.465 4.228 32.589", "Si 0.054 5.666 33.962", "Si -1.345 4.232 35.249", "Ge 2.938 8.360 33.807", "Ge 1.500 7.079 35.312", "Si 0.520 8.906 36.548", "Ge -3.170 5.083 36.636", "Ti 1.444 9.583 39.518", "Ti -0.870 8.548 43.487", "Si 1.360 9.657 44.086", "Si -0.676 8.640 38.539", "Si 0.808 7.995 41.502", "Si -0.310 10.201 41.427", "Y -3.192 7.468 39.018", "Ti 0.254 0.778 43.484", "Si -3.078 7.436 44.099", "Si -0.948 1.131 37.790", "Si -3.649 5.763 41.428", "Si 0.789 2.430 41.457", "Ti -0.888 2.979 39.544", "Ti 2.472 7.434 43.506", "Si -0.860 2.999 44.089", "Si 2.535 7.400 39.093", "Si 4.118 6.858 41.489", "Si -2.522 3.547 41.519", "Ti 3.481 5.118 39.476", "Ti 1.357 4.098 43.492", "Si 3.580 5.217 44.089", "Si 1.232 4.509 38.102", "Si 3.010 3.534 41.452", "Si 1.900 5.757 41.488", "Ti 0.235 6.391 39.522", "Ti -1.975 5.228 43.494", "Si 0.249 6.327 44.084", "Si -1.835 5.105 38.706", "Si -0.318 4.671 41.466", "Si -1.430 6.884 41.461", "Ti -3.627 5.780 46.301", "Si -0.300 10.216 45.687", "Ti 3.032 3.560 46.302", "Si 0.807 2.449 45.688", "Ti -0.298 4.667 46.301", "Si -2.520 3.561 45.686", "Ti 4.141 6.890 46.302", "Si 1.918 5.777 45.685", "Ti 0.811 7.998 46.301", "Si -1.407 6.887 45.686", "Ti -0.287 10.227 50.282", "Si -3.614 5.789 50.946", "Si 1.373 9.667 48.297", "Si 0.262 0.791 48.303", "Ti -3.052 7.461 53.073", "Si 0.275 0.802 52.583", "Si -3.607 5.796 55.065", "Si 0.832 2.467 55.065", "Ti 0.823 2.459 50.283", "Si 3.045 3.569 50.947", "Si -3.067 7.448 48.298", "Si 1.373 4.118 48.302", "Ti 3.606 5.241 53.073", "Si 1.385 4.131 52.583", "Si 3.051 3.577 55.065", "Si 1.942 5.796 55.065", "Ti -2.507 3.568 50.282", "Si -0.285 4.680 50.946", "Si -0.847 3.008 48.299", "Si -1.956 5.229 48.303", "Ti 0.277 6.351 53.073", "Si -1.944 5.240 52.583", "Si -0.278 4.686 55.065", "Si -1.388 6.906 55.065", "Ti 1.933 5.788 50.283", "Si 4.155 6.899 50.947", "Si 3.592 5.229 48.299", "Si 2.482 7.448 48.303", "Ti -0.833 3.022 53.073", "Si 2.495 7.460 52.584", "Si 4.161 6.906 55.065", "Si -2.498 3.576 55.065", "Ti -1.397 6.898 50.283", "Si 0.825 8.009 50.946", "Si 0.263 6.339 48.298", "Si -0.847 8.558 48.302", "Ti 1.387 9.680 53.073", "Si -0.835 8.570 52.583", "Si 0.832 8.016 55.065", "Si -0.278 10.235 55.065"]}, "run_times": ["r²SCAN relaxation in our DFT code, 31 runs (176 to 177 atoms): 302 to 1,317 s each on 16 vCPUs (AMD EPYC).", "search of the dopant's sites with the learned potential PET-MAD (176 atoms): 1,062 s on 16 vCPUs (AMD EPYC).", "r²SCAN single point in our DFT code, 19 runs (2 to 177 atoms): 5 to 590 s each on 16 vCPUs (AMD EPYC).", "HSE06 single point in our DFT code, 4 runs (176 atoms): 392 to 465 s each on 60 vCPUs (AMD EPYC, Intel Xeon).", "HSE06 single point in our DFT code, 4 runs (176 atoms): 143 to 208 s each on 32 vCPUs (AMD EPYC).", "r²SCAN relaxation in our DFT code, 4 runs (352 atoms): 294 to 721 s each on 32 vCPUs (AMD EPYC).", "r²SCAN single point in our DFT code, 3 runs (352 atoms): 255 to 572 s each on 32 vCPUs (AMD EPYC).", "r²SCAN band edges of a bulk crystal in our DFT code, 2 runs (4 atoms): 8 to 9 s each on 16 vCPUs (AMD EPYC).", "HSE06 band edges of a bulk crystal in our DFT code (4 atoms): 20 s on 16 vCPUs (AMD EPYC)."]}